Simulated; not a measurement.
{"formula": "NiPd7Pt4", "space_group": "P-3m1", "property": "plasma frequency and Fermi velocity", "method": {"name": "r²SCAN", "program": "The DFT code and BoltzTraP2 26.3.1", "known_error": "In our tests on 28 metals, its plasma frequencies missed the measured ones by 13% in the median and were mostly too high, most of all in the magnets Fe and FeSn, at 1.7 and 2.6 times the measured."}, "notes": ["BoltzTraP2 interpolated the bands from 6389 irreducible k-points. The sums over the Fermi surface are at 300 K, without spin–orbit coupling. The plasma frequency is Drude's, unscreened. All electrons are taken to have one mean free path λ, which isn't calculated. Correlations that make electrons heavier are left out.", "These are the figures of the magnetic order that is given, and can change much with that order.", "The remaining notes are on the crystal's structure and ground state.", "r²SCAN can give a metal moments that are too large, or that the real one lacks, and can choose the wrong order."], "caution": "The crystal's structure or ground state is in some doubt; see the notes after the results.", "values": {"plasma_frequency_eV": 6.1, "rms_fermi_velocity_1e5_m_per_s": 3.96, "resistivity_times_mean_free_path_1e-16_ohm_m2": 6.69, "lowest_plasma_frequency_eV": 3.93, "highest_plasma_frequency_eV": 6.94, "resistivity_times_mean_free_path_along_best_axis_1e-16_ohm_m2": 5.14, "resistivity_times_mean_free_path_along_worst_axis_1e-16_ohm_m2": 16.8, "spin_polarisation_of_current_percent": -4}, "structure": {"cell": {"a": 2.75, "c": 27.067}, "sites": [["Ni", "1a", 0, 0, 0], ["Pd", "1b", 0, 0, 0.5], ["Pd", "2c", 0, 0, 0.2468], ["Pd", "2d", "1/3", "2/3", 0.0747], ["Pd", "2d", "1/3", "2/3", 0.3303], ["Pt", "2d", "1/3", "2/3", 0.5848], ["Pt", "2d", "1/3", "2/3", 0.8388]], "relaxed_in": "r²SCAN", "starting_structure": "a calculated one from the Alexandria database"}, "ground_state": {"method": "r²SCAN", "program": "dft", "energy_above_hull_meV_per_atom": 30, "magnetic_order": "ferrimagnetic", "kind_of_order_is_decided_in_this_method": false}, "notes_on_the_results": {"notes": ["The plasma frequency is 6.94 eV in the ab plane and 3.93 along c, with a root mean square of 6.10.", "The resistivity times λ is 5.14 × 10⁻¹⁶ Ω m² in the ab plane and 16.8 along c, with a harmonic mean of 6.69.", "The mean plasma frequency is 4.22 eV for the majority spin and 4.41 eV for the minority spin, which add in squares. In these sums the two spins have 0.47 and 0.88 states per eV and atom, with root-mean-square velocities of 4.65 and 3.54 × 10⁵ m/s. With one relaxation time, the current's spin polarisation is 4%, in favour of the minority spin.", "The remaining notes are on the crystal's structure and ground state.", "The magnetic order is undecided, since the lowest states are too close to rank with confidence."]}, "run_times": {"this_property": ["r²SCAN single point with band energies, 48 runs (12 atoms, 648 k-points, spin-polarised): from 22 s (bands at 281 k-points) to 2.0 min (bands at 273 k-points) on 16 vCPUs, summing to 45 min.", "BoltzTraP2, band interpolation and Boltzmann transport, 5 runs (12 atoms): from 21 s (54 bands, 61 irreducible k-points) to 80 s (55 bands, 2,459 irreducible k-points) on 4 vCPUs (AMD EPYC), summing to 3.6 min.", "BoltzTraP2, band interpolation and Boltzmann transport (12 atoms, 56 bands, 6,389 irreducible k-points): 4.3 min on 32 vCPUs (AMD EPYC).", "Together these used 15 vCPU-hours."]}}